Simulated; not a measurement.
{"formula": "PrAuIn", "space_group": "P-62m", "property": "surface energy and work function", "of": {"face": "(0 0 0 1)", "terminations": ["Pr3Au, with Au2In3 at 2.11 Å beneath it as cut", "Au2In3, with Pr3Au at 2.11 Å beneath it as cut"]}, "method": {"name": "r²SCAN on a slab", "program": "our DFT code", "known_error": "In our r²SCAN tests, work functions were 0.2 eV too low on average and up to 0.7 (37 faces of 16 crystals), and five elements' mean surface energies within 21% of measurement; compounds' are untested."}, "notes": ["The surface stress is rough: in our test on one face of a metal, it went from 0.8 to 1.9 N/m with the mesh and the thickness.", "The cut breaks 17.1 Pr–In (3.39 to 3.51 Å), 11.4 Pr–Au (3.17 Å) and 5.7 Au–In (2.87 Å) bonds per nm², for the two new faces together.", "The slab's two sides differ, so its energy and stress are their means, and any pair of numbers is in the order of the terminations.", "The slab is bare and stoichiometric. A learned potential (PET-OMat) chose its cut and starting positions, from which r²SCAN relaxed it, with its middle held. A reconstruction may have been missed, and no other thickness was tried.", "The values leave out spin–orbit coupling.", "The remaining notes are on the crystal's structure and ground state.", "Pr is calculated as trivalent, with its 4f electrons held in the core, so their moment and levels are left out. Its PAW file is pslibrary's, regenerated with an added f projector that was set by agreement with VASP.", "The ground state's values with spin–orbit coupling are our DFT code's without it, plus the changes that VASP finds in r²SCAN, since our DFT code can't add it with our PAW files that hold 4f electrons in the core."], "caution": "The crystal's structure or ground state is in some doubt; see the notes after the results.", "structure": {"cell": {"a": 7.801, "c": 4.226}, "sites": [["Pr", "3f", 0.411, 0, 0], ["Au", "1a", 0, 0, 0], ["Au", "2d", "1/3", "2/3", 0.5], ["In", "3g", 0.7503, 0, 0.5]], "relaxed_in": "r²SCAN", "starting_structure": "a measured one from the Crystallography Open Database", "slab": {"atoms": 27, "thickness_A": 12.7, "surface_cell": {"a": 7.8, "b": 7.8, "gamma": 120.0}}}, "values": {"mean_surface_energy_J_per_m2": 1.21, "work_function_eV": [2.85, 4.29], "mean_tensile_surface_stress_averaged_over_directions_N_per_m": 0.6, "outer_atoms_move_out_from_slab_middle_A": [{"Pr": -0.13, "Au": -0.09}, {"Au": -0.17, "In": 0.07}]}, "ground_state": {"method": "r²SCAN", "program": "our DFT code", "energy_above_hull_meV_per_atom": 0, "magnetic_order_without_4f_moments": "none"}, "notes_on_the_results": {"notes": ["The remaining notes are on the crystal's structure and ground state.", "Learned potentials relaxed some other structures of this formula and put them higher, and DFT didn't calculate them, so one may still be lower."]}, "run_times": {"this_property": ["The learned potential PET-OMat, first guess at the structure, which DFT may not use (9 atoms): 10 s on 4 vCPUs (AMD EPYC).", "The learned potential PET-OMat, screening and relaxations of candidate slabs, 3 runs (at most 112 atoms): from 17 s (1 face) to 3.0 min (10 faces) on 16 vCPUs, summing to 3.8 min.", "Our DFT code, r²SCAN relaxation in a fixed cell, 4 runs (cell with vacuum): from 33 s (27 atoms, 25 k-points, 4 steps) to 10 min (72 atoms, 15 k-points, 5 steps) on 16 vCPUs (Intel Xeon), summing to 14 min.", "Our DFT code, r²SCAN single point, 5 runs: from 47 s (27 atoms, 49 k-points, cell with vacuum) to 12 min (72 atoms, 28 k-points, cell with vacuum) on 16 vCPUs (Intel Xeon), summing to 19 min.", "Our DFT code, r²SCAN single point, 3 runs (9 atoms): from 45 s (784 k-points) to 3.0 min (1,127 k-points) on 4 vCPUs (Intel Xeon), summing to 6.4 min.", "Together these used 10 vCPU-hours.", "These runs were for 4 cuts of its faces together."]}}